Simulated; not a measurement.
{"formula": "C8H7N3O3S", "space_group": "P-1", "property": "spin–orbit splittings at the band edges", "method": {"name": "r²SCAN with spin–orbit coupling", "program": "dft", "known_error": "In our tests on 11 semiconductors with no atom heavier than tellurium, r²SCAN's split-off energies were typically 5% under the measured ones (in Carrier and Wei, arXiv:cond-mat/0403409), while its gaps are usually too narrow, and its spin splittings have had only one test against measurement (Sakano et al., arXiv:1205.3005)."}, "notes": ["The bands, and so the gap, were made self-consistent with spin–orbit coupling, with no atom moved.", "The crystal has an inversion, which with time reversal keeps every level twofold, so no band's spins are split.", "Coordinates of k are in the reciprocal axes of the conventional cell.", "The remaining notes are on the crystal's structure and ground state.", "In a crystal of molecules, the gap in r²SCAN+rVV10 was typically 35 to 45% narrower than by G₀W₀ in our tests."], "structure": {"cell": {"a": 6.736, "b": 7.119, "c": 10.071, "alpha": 97.93, "beta": 105.94, "gamma": 100.29}, "sites": [["C", "2i", 0.0688, 0.4315, 0.2018], ["C", "2i", 0.1679, 0.5535, 0.347], ["C", "2i", 0.1994, 0.2526, 0.4526], ["C", "2i", 0.2258, 0.4543, 0.4694], ["C", "2i", 0.2522, 0.1663, 0.5693], ["C", "2i", 0.3069, 0.5704, 0.6047], ["C", "2i", 0.3263, 0.285, 0.7023], ["C", "2i", 0.3556, 0.4871, 0.7221], ["H", "2i", -0.0051, 0.5191, 0.131], ["H", "2i", 0.0481, 0.6972, 0.8005], ["H", "2i", 0.1371, 0.1602, 0.3489], ["H", "2i", 0.1913, 0.3806, 0.1641], ["H", "2i", 0.2327, 0.0099, 0.5554], ["H", "2i", 0.3274, 0.7267, 0.6165], ["H", "2i", 0.4131, 0.576, 0.8273], ["O", "2i", 0.2032, 0.7312, 0.3672], ["O", "2i", 0.3171, 0.9718, 0.8126], ["O", "2i", 0.3079, 0.2835, 0.9566], ["N", "2i", 0.1571, 0.9792, 0.1326], ["N", "2i", 0.2577, 0.8755, 0.1114], ["N", "2i", 0.3516, 0.7509, 0.0787], ["S", "2i", 0.3789, 0.1806, 0.8527]], "relaxed_in": "r²SCAN+rVV10", "starting_structure": "a measured one from the Crystallography Open Database"}, "values": {"r²SCAN_gap_without_the_coupling_eV": 2.97, "r²SCAN_gap_with_the_coupling_eV": 2.97, "valence_top_at": "zone-boundary point k = (0.5, −0.5, 0)", "conduction_bottom_at": "near k = (0.37, 0.25, 0.08)", "valence_spin_splitting_meV": 0, "valence_spin_splitting_coefficient_α_eV_Å": 0, "conduction_spin_splitting_meV": 0, "conduction_spin_splitting_coefficient_α_eV_Å": 0}, "ground_state": {"method": "r²SCAN+rVV10", "program": "dft", "energy_above_hull_meV_per_atom": 363, "magnetic_order": "none"}, "notes_on_the_results": {"notes": ["Without the coupling, neither edge is a threefold level that lies clear of the other bands, so no split-off energy is given.", "The remaining notes are on the crystal's structure and ground state.", "Its volume ends 8% smaller than in the measured structure from which it began. The calculation leaves out thermal and zero-point expansion."]}, "run_times": {"this_property": ["r²SCAN single point, 2 runs (44 atoms): 9 s (24 k-points) and 28 s (120 k-points) on 16 vCPUs (Intel Xeon).", "r²SCAN single point with band energies, 3 runs (44 atoms, 24 k-points): from 9 s (bands at 53 k-points) to 21 s (bands at 92 k-points) on 16 vCPUs, summing to 40 s.", "r²SCAN+SOC single point with band energies (44 atoms, 24 k-points, with a search for the band edges over many further k-points): 20 s on 16 vCPUs (Intel Xeon).", "Together these used 26 vCPU-minutes."]}}